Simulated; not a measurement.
{"material": "amorphous SiO₂/largely crystalline HfO₂ with an oxide layer of 75% Ba and 25% Sc", "family": "dipole layers between amorphous silica and largely crystalline hafnia", "design": {"dopant": "Ba", "codopant": "Sc", "share": 25}, "added_cations_1e14_per_cm2": {"Ba": 5.44, "Sc": 1.81}, "method": "Learned potentials made this structure. NEP89 quenched the two films, and PET-MAD relaxed them, and then, with every mass set to 25 u, melted the middle of the stack at 5000 K, held it at 3200 K for 4.5 ps, cooled it to 1400 K in 9 ps and then to 100 K, and relaxed it. r²SCAN at 500 eV (PAW, Γ point, dipole correction) then relaxed it for up to 12 steps, towards 0.12 eV/Å. Atoms tagged 0 stayed where the potentials put them, and those tagged 2 moved as one body. The undoped stacks' and crystalline oxides' values were calculated beforehand in the DFT code, with the same PAW files. A threshold shift is the vacuum step of a blank, which is the same stack with a layer of HfO₂, less this stack's.", "check_against_measurements": "This method missed its check: for six elements, differences between mean shifts were 0.32 V off, where 0.25 was allowed and predicting no change gives 0.44. That supports a large change's direction, and not its size. The other quantities are unchecked. No measured shift was compared for Ba. Measured with Sc alone, in other stacks: −0.05 V for a whole film of its oxide, with fixed charge taken out (Adachi et al., ECS Transactions 11(4), 157, 2007).", "limits": "There is no silicon channel, gate metal or fixed charge, and the layer was put at the interface by hand. The potentials have no explicit long-range electrostatics. PET-MAD's energies favour large dipoles more than r²SCAN's do, so it probably exaggerates differences between layers. The slab's free faces can set its gap. The melt's height is fixed by an assumed volume for each oxide, which the added thickness mostly repeats.", "note": "This is one small glass. Its step scatters from glass to glass by 0.6 to 1.2 V, depending on the layer, so only the mean of many is a prediction. A state's shares are as the DFT code divides it among the atoms, and another division would give other shares.", "zero_of_the_shifts": "The blank only adds HfO₂ to HfO₂, which should shift nothing, yet its vacuum step lies 0.26 ± 0.05 V from that of the stack with no layer, for an unknown cause. So the zero of these shifts is unsure by about that much, and those from the blank were mostly more negative than the measured ones.", "threshold_shift_of_all_cells_V": {"mean": -1.13, "standard_error": 0.088, "cells": 126, "mean_from_the_stack_with_no_layer": -0.873}, "r2SCAN": {"vacuum_step_hafnia_less_silica_eV": -0.369, "slab_gap_eV": 4.103, "highest_filled_state_shares": {"Si": 0.0, "O": 0.93, "Hf": 0.02, "Ba": 0.02, "Sc": 0.02}, "lowest_empty_state_shares": {"Si": 0.0, "O": 0.4, "Hf": 0.53, "Ba": 0.06, "Sc": 0.0}, "threshold_shift_V": -1.773, "largest_force_left_eV_per_angstrom": 0.094, "dopants": {"Ba": {"effective_coordination_number": 6.23, "oxygen_bond_angstrom": 2.752, "share_of_its_oxygens_on_Si": 0.41, "share_of_its_oxygens_on_Hf": 0.55}, "Sc": {"effective_coordination_number": 5.1, "oxygen_bond_angstrom": 2.077, "share_of_its_oxygens_on_Si": 0.5, "share_of_its_oxygens_on_Hf": 0.3}}, "Si_O_Si_bridges": 45, "oxygens_on_one_Si": 7, "O_O_bonds": 0}, "structure_from_the_learned_potentials": {"cell_angstrom": [10.5, 10.5, 30.0], "elements": "Si Si O O O Si O Si Si O O Si O O Si O O O O O O Si O O Si Si Si Si O O O Si O O O O Si O Si O O O O O Si O O O Si O O Si O Si O O Si O O O Si O Si O O O O O Si O Si O Hf O Hf O O O O O O O O O Hf Hf Hf Hf O O O O O O O Hf Hf Hf O O O O O Hf Hf O O O O Hf O Hf O O O Hf O Hf Hf O Hf O O Hf O O O O Hf Hf Hf O Hf O O O O O Hf O Hf O O O O Ba O O O Ba Sc O Ba O Ba O Sc O Ba Ba O", "tags": "11010011101110000100101101000010011000100000001101111100010111110011101111111111112121212122211211222122222122221212212212121221212111212111122211111111111111111", "positions_angstrom": [[8.725, 4.957, 13.353], [5.683, 7.496, 9.736], [6.332, 1.3, 5.434], [0.413, 7.299, 12.358], [5.314, 8.679, 8.642], [4.929, 1.329, 6.288], [4.778, 1.57, 12.023], [8.158, 3.554, 10.78], [10.05, 0.01, 14.465], [9.841, 3.925, 7.161], [6.696, 2.964, 11.26], [6.924, 0.268, 14.668], [0.867, 3.209, 11.863], [1.359, 10.039, 5.681], [8.41, 9.022, 7.628], [3.289, 8.158, 5.861], [5.456, 6.79, 6.657], [8.531, 4.855, 11.679], [3.045, 9.826, 7.874], [9.927, 9.384, 7.199], [4.429, 6.529, 10.262], [8.284, 3.799, 7.623], [2.83, 2.288, 10.494], [0.618, 0.121, 15.699], [10.483, 0.13, 6.326], [9.519, 8.077, 12.727], [7.74, 1.018, 6.208], [6.879, 6.454, 7.352], [4.402, 2.863, 6.368], [0.426, 1.409, 7.196], [10.393, 1.052, 13.266], [3.821, 6.833, 6.64], [3.861, 0.31, 5.598], [6.91, 1.265, 13.365], [9.254, 3.348, 13.582], [8.003, 7.577, 7.023], [0.567, 2.962, 7.587], [3.082, 6.84, 8.118], [1.596, 3.347, 10.414], [7.867, 2.301, 7.195], [8.279, 9.181, 9.22], [9.19, 0.723, 5.455], [6.716, 6.516, 8.971], [3.444, 5.372, 6.014], [4.472, 10.071, 8.647], [1.948, 3.514, 7.013], [7.313, 5.028, 14.15], [4.126, 10.476, 10.145], [2.856, 9.693, 6.244], [8.345, 7.05, 13.112], [9.116, 2.286, 11.176], [3.34, 5.725, 9.302], [6.471, 8.223, 10.949], [10.058, 2.452, 12.512], [8.104, 3.951, 9.215], [0.556, 2.949, 9.206], [3.469, 4.04, 6.963], [2.259, 5.388, 13.328], [7.447, 10.14, 6.99], [6.371, 9.292, 14.358], [6.384, 1.465, 11.86], [2.605, 0.154, 12.311], [1.026, 6.363, 13.592], [10.136, 5.569, 14.068], [3.98, 4.497, 8.468], [5.157, 0.792, 7.822], [2.221, 4.906, 10.2], [6.952, 0.291, 10.902], [3.444, 0.95, 11.263], [7.414, 4.981, 6.927], [7.659, 9.346, 10.693], [8.922, 9.139, 11.66], [6.633, 6.143, 20.382], [5.287, 0.364, 19.905], [7.466, 2.047, 20.319], [2.297, 2.893, 20.908], [3.309, 10.412, 17.012], [4.168, 2.254, 18.333], [5.257, 5.948, 18.937], [1.584, 7.856, 18.343], [7.637, 4.422, 19.952], [9.408, 2.706, 20.808], [2.353, 9.643, 24.557], [7.551, 7.185, 19.038], [2.35, 2.958, 23.032], [0.86, 1.591, 20.339], [5.85, 8.207, 23.037], [5.94, 7.627, 17.681], [4.101, 6.804, 22.551], [5.739, 2.875, 20.962], [9.352, 9.639, 24.562], [7.6, 9.326, 22.745], [2.35, 1.582, 24.504], [9.59, 8.237, 20.795], [4.195, 8.388, 18.749], [4.103, 0.293, 24.129], [3.145, 6.479, 18.336], [9.557, 4.218, 19.184], [2.351, 6.833, 24.507], [0.601, 9.326, 22.742], [0.604, 6.805, 22.55], [6.113, 0.993, 15.889], [0.601, 4.076, 22.739], [5.851, 2.959, 23.032], [7.602, 0.292, 24.13], [2.349, 4.391, 24.558], [7.599, 6.806, 22.551], [0.564, 2.902, 18.845], [4.1, 1.555, 22.548], [7.601, 5.542, 24.13], [0.603, 1.554, 22.546], [9.351, 2.958, 23.031], [10.131, 6.04, 19.211], [5.852, 4.387, 24.561], [1.581, 7.268, 14.849], [4.101, 5.542, 24.132], [7.602, 1.554, 22.547], [5.326, 0.607, 17.768], [0.602, 5.542, 24.129], [9.352, 6.829, 24.504], [8.564, 9.006, 19.245], [4.101, 4.077, 22.744], [2.289, 5.779, 19.962], [9.351, 8.208, 23.036], [2.73, 0.422, 20.396], [4.104, 9.329, 22.74], [9.351, 1.578, 24.5], [6.86, 1.966, 18.4], [2.352, 8.209, 23.034], [1.451, 9.67, 17.441], [0.602, 0.293, 24.128], [4.329, 7.06, 16.594], [4.106, 9.263, 20.474], [9.726, 9.023, 17.703], [5.85, 9.636, 24.566], [8.495, 0.374, 19.855], [9.352, 4.389, 24.559], [0.76, 0.367, 18.732], [4.017, 2.008, 20.316], [8.98, 4.071, 17.358], [0.878, 7.092, 20.368], [5.852, 1.577, 24.499], [7.602, 4.077, 22.742], [5.848, 6.828, 24.507], [9.958, 8.978, 14.013], [2.358, 2.835, 16.614], [4.78, 6.778, 13.872], [2.362, 8.338, 20.973], [5.778, 8.062, 20.953], [3.5, 9.209, 14.13], [3.344, 5.901, 15.195], [6.678, 9.501, 17.926], [4.593, 4.443, 12.633], [8.542, 0.336, 15.05], [6.4, 4.083, 16.549], [4.146, 4.093, 15.176], [6.644, 7.156, 14.307], [2.294, 5.35, 16.967], [9.14, 1.372, 17.306], [9.929, 6.568, 16.594], [7.089, 6.896, 16.245]]}, "structure_after_r2SCAN": {"cell_angstrom": [10.5, 10.5, 30.0], "elements": "Si Si O O O Si O Si Si O O Si O O Si O O O O O O Si O O Si Si Si Si O O O Si O O O O Si O Si O O O O O Si O O O Si O O Si O Si O O Si O O O Si O Si O O O O O Si O Si O Hf O Hf O O O O O O O O O Hf Hf Hf Hf O O O O O O O Hf Hf Hf O O O O O Hf Hf O O O O Hf O Hf O O O Hf O Hf Hf O Hf O O Hf O O O O Hf Hf Hf O Hf O O O O O Hf O Hf O O O O Ba O O O Ba Sc O Ba O Ba O Sc O Ba Ba O", "tags": "11010011101110000100101101000010011000100000001101111100010111110011101111111111112121212122211211222122222122221212212212121221212111212111122211111111111111111", "positions_angstrom": [[8.773, 5.245, 13.318], [5.7, 7.512, 9.743], [6.332, 1.3, 5.434], [0.476, 7.52, 12.212], [5.314, 8.679, 8.642], [4.929, 1.329, 6.288], [4.791, 1.571, 12.028], [8.113, 3.672, 10.794], [10.082, 0.196, 14.407], [9.841, 3.925, 7.161], [6.633, 3.065, 11.178], [7.0, 0.525, 14.59], [0.872, 3.349, 11.836], [1.359, 10.039, 5.681], [8.41, 9.022, 7.628], [3.289, 8.158, 5.861], [5.456, 6.79, 6.657], [8.458, 5.001, 11.655], [3.045, 9.826, 7.874], [9.927, 9.384, 7.199], [4.449, 6.54, 10.255], [8.284, 3.799, 7.623], [2.863, 2.381, 10.467], [0.714, 0.361, 15.561], [10.483, 0.13, 6.326], [9.595, 8.265, 12.643], [7.74, 1.018, 6.208], [6.879, 6.454, 7.352], [4.402, 2.863, 6.368], [0.426, 1.409, 7.196], [10.383, 1.246, 13.222], [3.821, 6.833, 6.64], [3.861, 0.31, 5.598], [7.055, 1.437, 13.231], [9.314, 3.612, 13.581], [8.003, 7.577, 7.023], [0.567, 2.962, 7.587], [3.082, 6.84, 8.118], [1.6, 3.406, 10.392], [7.867, 2.301, 7.195], [8.279, 9.181, 9.22], [9.19, 0.723, 5.455], [6.716, 6.516, 8.971], [3.444, 5.372, 6.014], [4.472, 10.071, 8.647], [1.948, 3.514, 7.013], [7.376, 5.314, 14.157], [4.094, 10.512, 10.129], [2.856, 9.693, 6.244], [8.45, 7.189, 13.014], [9.082, 2.438, 11.216], [3.35, 5.739, 9.3], [6.484, 8.273, 10.944], [10.05, 2.658, 12.513], [8.104, 3.951, 9.215], [0.556, 2.949, 9.206], [3.469, 4.04, 6.963], [2.359, 5.61, 13.211], [7.447, 10.14, 6.99], [6.435, 9.556, 14.278], [6.387, 1.556, 11.78], [2.527, 0.307, 12.275], [1.128, 6.593, 13.445], [10.249, 5.813, 13.967], [3.98, 4.497, 8.468], [5.157, 0.792, 7.822], [2.184, 4.967, 10.146], [6.915, 0.376, 10.798], [3.436, 1.028, 11.234], [7.414, 4.981, 6.927], [7.639, 9.431, 10.669], [8.907, 9.331, 11.644], [6.643, 6.755, 20.27], [5.292, 0.969, 19.75], [7.482, 2.674, 20.146], [2.291, 3.512, 20.717], [3.391, 10.997, 16.855], [4.228, 2.856, 18.16], [5.244, 6.551, 18.819], [1.598, 8.396, 18.172], [7.613, 5.038, 19.732], [9.402, 3.374, 20.64], [2.331, 10.296, 24.372], [7.535, 7.795, 18.931], [2.329, 3.612, 22.847], [0.842, 2.237, 20.149], [5.828, 8.861, 22.852], [5.947, 8.189, 17.548], [4.079, 7.458, 22.366], [5.738, 3.506, 20.772], [9.331, 10.293, 24.377], [7.579, 9.98, 22.56], [2.328, 2.236, 24.319], [9.556, 8.859, 20.65], [4.182, 8.991, 18.576], [4.081, 0.947, 23.944], [3.16, 7.02, 18.223], [9.552, 4.858, 19.003], [2.33, 7.487, 24.322], [0.58, 9.98, 22.556], [0.582, 7.459, 22.365], [6.159, 1.334, 15.721], [0.579, 4.73, 22.554], [5.829, 3.613, 22.847], [7.58, 0.946, 23.945], [2.327, 5.045, 24.373], [7.578, 7.46, 22.366], [0.558, 3.546, 18.673], [4.078, 2.209, 22.363], [7.58, 6.196, 23.945], [0.582, 2.208, 22.361], [9.33, 3.612, 22.846], [10.116, 6.675, 19.021], [5.831, 5.041, 24.376], [1.688, 7.57, 14.639], [4.079, 6.196, 23.948], [7.581, 2.208, 22.362], [5.356, 1.171, 17.619], [0.58, 6.196, 23.944], [9.33, 7.483, 24.32], [8.535, 9.642, 19.102], [4.08, 4.73, 22.559], [2.265, 6.404, 19.857], [9.33, 8.862, 22.851], [2.721, 1.044, 20.193], [4.083, 9.983, 22.555], [9.33, 2.232, 24.315], [6.918, 2.522, 18.21], [2.331, 8.863, 22.85], [1.55, 10.234, 17.352], [0.58, 0.947, 23.943], [4.33, 7.611, 16.439], [4.092, 9.873, 20.298], [9.767, 9.614, 17.646], [5.829, 10.29, 24.381], [8.592, 1.033, 19.686], [9.33, 5.043, 24.374], [0.832, 1.073, 18.471], [4.015, 2.621, 20.143], [8.999, 4.68, 17.179], [0.852, 7.725, 20.196], [5.831, 2.23, 24.314], [7.58, 4.73, 22.557], [5.827, 7.482, 24.322], [9.977, 9.154, 13.962], [2.35, 3.309, 16.49], [4.869, 7.058, 13.774], [2.325, 8.996, 20.783], [5.763, 8.686, 20.774], [3.611, 9.556, 14.149], [3.41, 6.3, 15.102], [6.7, 10.057, 17.823], [4.745, 4.627, 12.7], [8.599, 0.527, 15.039], [6.376, 4.677, 16.68], [4.213, 4.488, 15.164], [6.708, 7.428, 14.217], [2.366, 5.829, 16.887], [9.199, 1.99, 17.078], [9.988, 7.171, 16.41], [7.111, 7.359, 16.176]]}, "run_times": ["melt and quench of 2 cells with the learned potential PET-MAD, 64 runs (161 atoms): 2,143 to 4,355 s each on 4 vCPUs (AMD EPYC, Intel Xeon).", "r²SCAN relaxation, 127 runs (161 atoms): 105 to 1,159 s each on 16 vCPUs (AMD EPYC, Intel Xeon).", "HSE06 single point, 4 runs (161 atoms): 403 to 1,160 s each on 16 vCPUs (AMD EPYC, Intel Xeon)."]}